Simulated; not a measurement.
{"formula": "Ca2RhSb2", "space_group": "C2/m", "property": "relaxed structure and formation energy", "method": {"name": "r²SCAN+rVV10", "program": "dft"}, "notes": ["A learned potential took the relaxation's first steps, and DFT finished it. No distortion of lower symmetry was looked for, except any that an order of spins or orbitals brings, so the crystal may be unstable against one.", "The values with spin–orbit coupling rest on a further run, with no atom moved. All the others leave it out.", "The hull is built from a list of measured and predicted phases of these elements, in the same method. Most of those were relaxed by a learned potential and then loosely by DFT, which in a few left the potential's cell as it was.", "In our tests the cohesive energies of 22 transition metals missed by 0.4 eV per atom on average, and a compound carries its elements' errors in proportion.", "The states at the Fermi level are averaged over about 0.1 eV.", "A label such as Ca1 counts that element's sites, in the structure's order.", "The formation energy is relative to fcc Ca, fcc Rh and rhombohedral Sb.", "Our list of phases has no other structure of this formula, so none was compared."], "structure": {"cell": {"a": 10.99, "b": 4.599, "c": 10.975, "beta": 117.06}, "sites": [["Ca", "4i", 0.0061, 0, 0.3369], ["Ca", "4i", 0.1834, 0, 0.1154], ["Rh", "4i", 0.2774, 0, 0.6505], ["Sb", "4i", 0.3431, 0, 0.4389], ["Sb", "4i", 0.4824, 0, 0.1274]], "relaxed_in": "r²SCAN+rVV10", "before_relaxation": {"source": "a calculated one from the Alexandria database", "space_group": "C2/m", "cell": {"a": 11.083, "b": 4.644, "c": 11.081, "beta": 116.99}, "sites": [["Ca", "4i", 0.0053, 0, 0.3365], ["Ca", "4i", 0.1828, 0, 0.1154], ["Rh", "4i", 0.2776, 0, 0.6513], ["Sb", "4i", 0.3427, 0, 0.4395], ["Sb", "4i", 0.4817, 0, 0.1279]]}}, "values": {"formation_energy_eV_per_atom": -0.948, "energy_above_hull_meV_per_atom": 69, "cohesive_energy_eV_per_atom": 4.12, "band_gap_eV": 0.0, "states_at_fermi_level_per_eV_per_atom": 0.44, "unenhanced_sommerfeld_coefficient_mJ_per_K2_per_mol_of_atoms": 1.05, "density_g_per_cm3": 5.74, "volume_Å3_per_atom": 24.7, "magnetic_order": "none", "formation_energy_with_spin_orbit_eV_per_atom": -0.946, "band_gap_with_spin_orbit_eV": 0.0, "states_at_fermi_level_with_spin_orbit_per_eV_per_atom": 0.45, "dimensions_of_bonding": 3, "is_polar": false, "nearest_neighbours_Å": {"Rh–Sb": 2.61, "Ca–Sb": 3.16}, "neighbours": {"Ca1": "7 Sb at 3.18 to 3.40 Å, 4 Rh (1 at 3.18, 2 at 3.27 and 1 at 3.38 Å) and 2 Ca at 3.64 and 3.74 Å", "Ca2": "6 Sb (1 at 3.16, 3 at 3.23 and 2 at 3.36 Å), 2 Rh at 3.33 Å and 2 Ca at 3.66 and 3.74 Å", "Rh": "4 Sb (2 at 2.61, 1 at 2.66 and 1 at 2.73 Å) and 6 Ca at 3.18 to 3.38 Å", "Sb1": "3 Rh (2 at 2.61 and 1 at 2.73 Å), 1 Sb at 3.08 Å and 6 Ca at 3.16 to 3.40 Å", "Sb2": "1 Rh at 2.66 Å, 1 Sb at 2.99 Å and 7 Ca (2 at 3.18, 3 at 3.23 and 2 at 3.36 Å)"}, "shortest_distances_of_other_pairs_Å": {"Rh–Rh": 3.84}, "lowest_mixture_of_other_formulas": [{"formula": "Ca5Sb4", "space_group": "Cmce", "share_of_atoms": 0.514, "formation_energy_eV_per_atom": -1.19, "structure_is_by_analogy": true}, {"formula": "Ca4Rh7Sb6", "space_group": "Im-3m", "share_of_atoms": 0.486, "formation_energy_eV_per_atom": -0.834, "structure_is_from": "Alexandria"}], "energy_above_that_mixture_meV_per_atom": 69}, "notes_on_the_results": {"notes": ["No lower state came from starting with parallel or opposed spins."], "on_the_method": {"known_error": "On compounds with a large volume per atom in our tests, it missed measured formation enthalpies by 0.06 eV per atom and volumes by 1.7% on average. Its competing phases and elements may have used any of our builds. Put on one zero, their energies agreed within 0.13 meV per atom in nine of ten, but about one magnetic run in fifty ended in another state."}}, "run_times": {"relaxation_and_ground_state": ["The learned potential PET-MAD, first guess at the structure, which DFT may not use (10 atoms): 11 s on 4 vCPUs (AMD EPYC).", "r²SCAN+rVV10 single point, 2 runs (10 atoms): 16 s (40 k-points, spin-polarised) and 16 s (128 k-points, light settings) on 4 vCPUs (AMD EPYC).", "r²SCAN+rVV10 single point, 10 runs: from 7 s (10 atoms, 192 k-points, light settings) to 28 s (20 atoms, 96 k-points, spin-polarised, light settings) on 16 vCPUs (AMD EPYC), summing to 2.3 min.", "r²SCAN+rVV10 relaxation (10 atoms, 192 k-points, 7 steps): 16 s on 16 vCPUs (AMD EPYC).", "r²SCAN+rVV10 single point with band energies (10 atoms, 240 k-points, bands at 278 k-points): 23 s on 16 vCPUs (AMD EPYC).", "r²SCAN+rVV10 single point with density of states (10 atoms, 100 k-points, 800-point k-mesh for the density of states): 19 s on 16 vCPUs (AMD EPYC).", "r²SCAN+rVV10+SOC single point with density of states (10 atoms, 100 k-points, 800-point k-mesh for the density of states): 52 s on 16 vCPUs (AMD EPYC).", "Together these used 69 vCPU-minutes."]}}